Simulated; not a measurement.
{"formula": "Rb2NbCl4F2", "space_group": "C2/m", "property": "electric field gradients and quadrupole couplings", "method": {"name": "r²SCAN+rVV10", "program": "dft", "known_error": "In our tests on 74 crystals, none a known magnet or with a U, 83 quadrupole couplings lay typically 10% from the measured ones, but small ones can be far off, and in four salts with nearly degenerate d orbitals Fe's Mössbauer splittings were mostly 1.6 to 3 times too large."}, "notes": ["The gradients are for atoms at rest. Vzz is the tensor's principal value of largest size. A coupling is the size of eQVzz/h, for the isotope's tabulated quadrupole moment Q (Stone, IAEA, INDC(NDS)-0833, 2021). A site's number counts its element's sites in the structure's order.", "The gradients are those of the magnetic state, whose order, uneven filling of the orbitals or slight distortion can give a site a gradient or an asymmetry that the structure's symmetry forbids. Where it makes a site's atoms differ, the largest is given. An NQR line leaves out the hyperfine field of that order, which would split it.", "The remaining notes are on the crystal's structure and ground state.", "Without a U, the gap in r²SCAN+rVV10 of a compound with moments on an open d shell can be several times too narrow.", "r²SCAN+rVV10 can choose the wrong magnetic order, or give one to a crystal that really has none."], "values": {"sites": {"Rb": {"Vzz_1e21_V_per_m2": -0.47, "asymmetry": 0.51, "isotope": "87Rb", "quadrupole_coupling_size_MHz": 1.52, "highest_NQR_line_MHz": 0.79}, "Nb": {"Vzz_1e21_V_per_m2": -2.51, "asymmetry": 0.15, "isotope": "93Nb", "quadrupole_coupling_size_MHz": 19.4, "highest_NQR_line_MHz": 3.23}, "Cl1": {"Vzz_1e21_V_per_m2": 7.39, "asymmetry": 0.46, "Vzz_axis": "along b (towards a neighbouring Nb)", "isotope": "35Cl", "quadrupole_coupling_size_MHz": 14.6, "highest_NQR_line_MHz": 7.56}, "Cl2": {"Vzz_1e21_V_per_m2": 7.58, "asymmetry": 0.32, "Vzz_axis": "towards a neighbouring Nb", "isotope": "35Cl", "quadrupole_coupling_size_MHz": 15.0, "highest_NQR_line_MHz": 7.62}, "F": {"Vzz_1e21_V_per_m2": 1.59, "asymmetry": 0.3}}}, "structure": {"cell": {"a": 8.945, "b": 10.079, "c": 6.751, "beta": 131.69}, "sites": [["Rb", "4g", 0, 0.2819, 0], ["Nb", "2c", 0, 0, 0.5], ["Cl", "4h", 0, 0.2439, 0.5], ["Cl", "4i", 0.1932, 0, 0.9791], ["F", "4i", 0.2502, 0, 0.5831]], "relaxed_in": "r²SCAN+rVV10", "starting_structure": "a calculated one, made by putting other elements into a structure from the Materials Project or the Crystallography Open Database and relaxing it with the learned potential PET-OMat"}, "ground_state": {"method": "r²SCAN+rVV10", "program": "dft", "energy_above_hull_meV_per_atom": 0, "magnetic_order": "antiferromagnetic"}, "notes_on_the_results": {"notes": ["By Löwdin's projections, Cl1's p orbital along the axis of Vzz holds 1.75 electrons, and the two across it 1.90 each on average; Cl2's p orbital along the axis of Vzz holds 1.74 electrons, and the two across it 1.90 each on average. These counts move charge from anions to cations, so they compare only between sites with like neighbours, and to about 0.03 electron. In our tests an imbalance of under 0.2 electron followed the gradient poorly."]}, "run_times": {"this_property": ["r²SCAN+rVV10 single point with electric field gradients (18 atoms, 96 k-points, spin-polarised): 29 s on 16 vCPUs (AMD EPYC).", "r²SCAN+rVV10 single point (18 atoms, 96 k-points, spin-polarised): 49 s on 16 vCPUs (Intel Xeon).", "Together these used 21 vCPU-minutes."]}}